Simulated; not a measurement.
{"formula": "Li2RhGa", "space_group": "F-43m", "property": "vacancy", "of": {"defect": "Rh vacancy", "charge": 0}, "method": {"name": "r²SCAN supercell, relaxed in a fixed cell", "program": "dft", "known_error": "In 25 pure metals the vacancy's energy was 0.3 eV from the measured one on average and up to 1.1 eV off; no alloy or metallic compound was checked, and of magnetic compounds only two oxides, whose O vacancies were 0.3 and 0.9 eV too high."}, "notes": ["It is in a supercell of 64 atoms that repeats every 10.3 Å.", "In the compound the chemical potential of Rh is at most its element's, and wherever it is lower, the vacancy costs less by as much."], "values": {"formation_energy_with_its_atom_put_in_its_element_eV": 1.21, "the_same_with_no_atom_moved_eV": 1.67, "element_as": "fcc Rh (space group Fm-3m)", "change_of_net_moment_muB": 0.0}, "structure": {"cell": {"a": 5.942}, "sites": [["Li", "4a", 0, 0, 0], ["Li", "4c", 0.25, 0.25, 0.25], ["Rh", "4b", 0.5, 0.5, 0.5], ["Ga", "4d", 0.75, 0.75, 0.75]], "relaxed_in": "r²SCAN", "starting_structure": "a measured one from the Crystallography Open Database"}, "ground_state": {"method": "r²SCAN", "program": "dft", "energy_above_hull_meV_per_atom": 0, "magnetic_order": "none"}, "notes_on_the_results": {"notes": ["Relaxing moves the nearest atoms: 10 Li by between 0.28 Å inwards and 0.08 Å outwards; 4 Ga by 0.20 Å outwards.", "A learned potential (PET-OMat) gave DFT its first guess, and found no other low minimum by pushing the atoms around this vacancy."]}, "run_times": {"this_property": ["The learned potential PET-OMat, relaxations of a supercell with a vacancy (63 atoms, 1 defect position): 38 s on 16 vCPUs (AMD EPYC).", "r²SCAN relaxation in a fixed cell, 2 runs (3×3×3 k-mesh, 4 steps): 16 s (64 atoms) and 18 s (63 atoms) on 16 vCPUs (AMD EPYC).", "r²SCAN single point, 3 runs (63 atoms): from 15 s (3×3×3 k-mesh, spin-polarised) to 39 s (6×6×6 k-mesh) on 16 vCPUs (AMD EPYC), summing to 80 s.", "r²SCAN single point, 3 runs: from 5 s (4 atoms, 432 k-points) to 36 s (63 atoms, 3×3×3 k-mesh) on 4 vCPUs (AMD EPYC), summing to 50 s.", "Together these used 44 vCPU-minutes.", "Its runs, timed or not, include those on the perfect crystal, but not any shared ones behind its element's energy."]}}